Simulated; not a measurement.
{"formula": "GdMgGa", "space_group": "P-62m", "property": "relaxed structure and formation energy", "method": {"name": "r²SCAN", "program": "dft", "known_error": "On alloys and other crystals with few anions or none in our tests, it missed measured formation enthalpies by 0.05 eV per atom and volumes by 1.5% on average. Its competing phases and elements may have used one too. Put on one zero, their energies agreed within 0.13 meV per atom in nine of ten, but about one magnetic run in fifty ended in another state."}, "notes": ["A learned potential took the relaxation's first steps, and DFT finished it. No distortion of lower symmetry was looked for, except any that an order of spins or orbitals brings, so the crystal may be unstable against one.", "The hull is built from a list of measured and predicted phases of these elements, in the same method. Most of those were relaxed by a learned potential and then loosely by DFT, which in a few left the potential's cell as it was.", "The states at the Fermi level are averaged over about 0.1 eV.", "A label such as Ga1 counts that element's sites, in the structure's order.", "The formation energy is relative to ferromagnetic hcp Gd, hcp Mg and α-Ga.", "A non-collinear magnetic order, of which none was calculated, may be lower.", "r²SCAN can choose the wrong magnetic order in a metal."], "caution": "Some of these results are doubtful; see the notes after them.", "structure": {"cell": {"a": 7.325, "c": 4.449}, "sites": [["Gd", "3f", 0.4244, 0, 0], ["Mg", "3g", 0.7569, 0, 0.5], ["Ga", "1a", 0, 0, 0], ["Ga", "2d", "1/3", "2/3", 0.5]], "relaxed_in": "r²SCAN", "before_relaxation": {"source": "a calculated one from the Materials Project", "space_group": "P-62m", "cell": {"a": 7.316, "c": 4.452}, "sites": [["Gd", "3f", 0.4261, 0, 0], ["Mg", "3g", 0.7567, 0, 0.5], ["Ga", "1a", 0, 0, 0], ["Ga", "2d", "1/3", "2/3", 0.5]]}}, "values": {"formation_energy_eV_per_atom": -0.535, "energy_above_hull_meV_per_atom": 0, "cohesive_energy_eV_per_atom": 3.39, "band_gap_eV": 0.0, "states_at_fermi_level_per_eV_per_atom": 0.12, "unenhanced_sommerfeld_coefficient_mJ_per_K2_per_mol_of_atoms": 0.27, "density_g_per_cm3": 6.06, "volume_Å3_per_atom": 22.97, "magnetic_order": "antiferromagnetic", "kind_of_order_is_decided_in_this_method": false, "net_moment_μB_per_formula_unit": 0.0, "dimensions_of_bonding": 3, "is_polar": false, "nearest_neighbours_Å": {"Mg–Ga": 2.83, "Gd–Ga": 3.11}, "neighbours": {"Gd": "5 Ga (1 at 3.11 and 4 at 3.12 Å), 6 Mg (2 at 3.30 and 4 at 3.50 Å) and 4 Gd at 3.79 Å", "Mg": "4 Ga (2 at 2.83 and 2 at 2.85 Å), 2 Mg at 3.08 Å and 6 Gd (2 at 3.30 and 4 at 3.50 Å)", "Ga1": "6 Mg at 2.85 Å and 3 Gd at 3.11 Å", "Ga2": "3 Mg at 2.83 Å and 6 Gd at 3.12 Å"}, "lowest_mixture_of_other_formulas": [{"formula": "Gd2MgGa2", "space_group": "P4/mbm", "share_of_atoms": 0.833, "formation_energy_eV_per_atom": -0.576, "structure_is_by_analogy": true}, {"formula": "Mg", "share_of_atoms": 0.167}], "energy_above_that_mixture_meV_per_atom": -55}, "measured": ["The measured magnetic order is antiferromagnetic, at low temperature (Canepa et al., 2000).", "The measured Néel temperature is 15.3 K (Canepa et al., 2000).", "The measured Weiss temperature is −124.5 K, from data above 50 K, by a Curie–Weiss fit (Canepa et al., 2000).", "A real order can be non-collinear, or repeat over a longer distance than any of the few arrangements that are calculated."], "notes_on_the_results": {"notes": ["Learned potentials relaxed some other structures of this formula and put them higher, and DFT didn't calculate them. The nearest is in space group P6_3/mmc, and is estimated to lie about 60 meV per atom higher.", "The relaxed crystal is itself among the listed phases, one from the Materials Project, and the Materials Project or the COD lists a sample in its space group.", "The magnetic order is undecided, since the lowest states are too close to rank with confidence.", "In its magnetic order, a distortion shifts atoms by up to 0.01 Å, which is averaged out in the structure that is given.", "It has no gap, as the valence and conduction bands overlap, by at least 0.27 eV."]}, "run_times": {"relaxation_and_ground_state": ["r²SCAN single point, 7 runs (9 atoms, spin-polarised): from 23 s (80 k-points) to 70 s (539 k-points) on 4 vCPUs (AMD EPYC), summing to 4.3 min.", "r²SCAN single point, 10 runs (spin-polarised): from 13 s (18 atoms, 135 k-points, light settings) to 51 s (18 atoms, 264 k-points) on 16 vCPUs (AMD EPYC), summing to 4.5 min.", "r²SCAN relaxation, 3 runs (spin-polarised, 4 steps): from 13 s (9 atoms, 225 k-points) to 89 s (18 atoms, 264 k-points) on 16 vCPUs (AMD EPYC), summing to 2.5 min.", "r²SCAN single point with band energies, 3 runs (18 atoms, 264 k-points, spin-polarised): from 84 s (bands at 14 k-points) to 2.5 min (bands at 127 k-points) on 16 vCPUs (AMD EPYC), summing to 5.3 min.", "Together these used 3.6 vCPU-hours."]}}